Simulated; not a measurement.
{"formula": "La8ZnAl2", "space_group": "Immm", "property": "electric field gradients and quadrupole couplings", "method": {"name": "r²SCAN", "program": "dft", "known_error": "In our tests on 74 crystals, 83 quadrupole couplings of various elements lay typically 10% from the measured ones, and within 25% four times in five, though small ones can be far off."}, "notes": ["The gradients are for atoms at rest. Vzz is the tensor's principal value of largest size. A coupling is the size of eQVzz/h, for the isotope's tabulated quadrupole moment Q (Stone, IAEA, INDC(NDS)-0833, 2021). A site's number counts its element's sites in the structure's order.", "At La1, La2, La3 and Zn, a coarser mesh of k-points may change the gradient by up to a quarter, or by 0.04 × 10²¹ V/m² where it is small."], "caution": "Some of these results are doubtful; see the notes after them.", "values": {"sites": {"La1": {"Vzz_1e21_V_per_m2": -7.94, "asymmetry": 0.36, "isotope": "139La", "quadrupole_coupling_size_MHz": 39.6, "highest_NQR_line_MHz": 8.37}, "La2": {"Vzz_1e21_V_per_m2": 18.3, "asymmetry": 0.3, "isotope": "139La", "quadrupole_coupling_size_MHz": 90.9, "highest_NQR_line_MHz": 19.3}, "La3": {"Vzz_1e21_V_per_m2": -6.16, "asymmetry": 0.91, "isotope": "139La", "quadrupole_coupling_size_MHz": 30.7, "highest_NQR_line_MHz": 5.99}, "Zn": {"Vzz_1e21_V_per_m2": -1.29, "asymmetry": 0.62, "isotope": "67Zn", "quadrupole_coupling_size_MHz": 3.8, "highest_NQR_line_MHz": 1.07}, "Al": {"Vzz_1e21_V_per_m2": 1.22, "asymmetry": 0.13, "Vzz_axis": "along b", "isotope": "27Al", "quadrupole_coupling_size_MHz": 4.34, "highest_NQR_line_MHz": 1.3}}}, "structure": {"cell": {"a": 5.146, "b": 8.902, "c": 14.924}, "sites": [["La", "4g", 0, 0.3371, 0], ["La", "4i", 0, 0, 0.1431], ["La", "8l", 0, 0.2229, 0.3485], ["Zn", "2b", 0, 0.5, 0.5], ["Al", "4j", 0.5, 0, 0.3007]], "relaxed_in": "r²SCAN", "starting_structure": "a calculated one from the Alexandria database"}, "ground_state": {"method": "r²SCAN", "program": "dft", "energy_above_hull_meV_per_atom": 84, "magnetic_order": "none"}, "notes_on_the_results": {"notes": ["By Löwdin's projections, Al's p orbital along the axis of Vzz holds 0.71 electrons, and the two across it 0.77 each on average. These counts move charge from anions to cations, so they compare only between sites with like neighbours, and to about 0.03 electron. In our tests an imbalance of under 0.2 electron followed the gradient poorly.", "Where the asymmetry is near 1, Vzz's sign and axis say little."]}, "run_times": {"this_property": ["r²SCAN single point with electric field gradients, 2 runs (11 atoms): 11 s (300 k-points) and 16 s (540 k-points) on 16 vCPUs (AMD EPYC).", "r²SCAN single point (11 atoms, 300 k-points): 16 s on 16 vCPUs (AMD EPYC).", "Together these used 11 vCPU-minutes."]}}